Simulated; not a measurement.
{"formula": "VFe4", "space_group": "I4/m", "property": "Bader charges", "method": {"name": "r²SCAN, with Bader's analysis of the density", "program": "our DFT code", "known_error": "In our tests on over 100 crystals, our DFT code's and VASP's mean charges of an element differed by 0.01 e in the median, and by about 0.3 e at most, in perchlorates, where our DFT code's match a calculation with all the electrons."}, "notes": ["A Bader charge is not an oxidation state: in a salt it's usually smaller, and in an alloy it also counts how the atoms share the space.", "Our own script averages the atoms' charges, and gives any maximum of the density on a bond between two like atoms of a non-metal or metalloid to those atoms.", "Electrons between the atoms, as in an electride, count as an atom's unless the density has a maximum there.", "The remaining notes are on the crystal's structure and ground state.", "r²SCAN puts the magnetic metals Cr, Fe and Co too low in energy beside many of their compounds, so one that has been made can seem unstable, most of all where that element is among its competing phases.", "r²SCAN can give a metal moments that are too large, or that the real one lacks, and can choose the wrong order."], "structure": {"cell": {"a": 6.412, "c": 2.909}, "sites": [["V", "2a", 0, 0, 0], ["Fe", "8h", 0.1976, 0.3996, 0]], "relaxed_in": "r²SCAN", "starting_structure": "a calculated one from the Alexandria database"}, "values": {"mean_charges_e": {"V": 0.83, "Fe": -0.21}, "mean_basin_volumes_Å3": {"V": 10.3, "Fe": 12.4}}, "ground_state": {"method": "r²SCAN", "program": "our DFT code", "energy_above_hull_meV_per_atom": 9, "magnetic_order": "ferrimagnetic"}, "run_times": {"this_property": ["Our DFT code, r²SCAN single point with Bader charges (5 atoms, 1,536 k-points, spin-polarised): 71 s on 4 vCPUs (AMD EPYC)."]}}